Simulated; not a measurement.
{"formula": "RbKPt2O4", "space_group": "Amm2", "property": "magnetic ordering temperature, exchange couplings and magnons", "method": {"name": "r²SCAN linear response, with a classical Monte Carlo", "program": "The DFT code and UppASD 6.0.2"}, "notes": ["These values belong to the calculated collinear order, which may well not be the real one, and another order would have others.", "The spins are turned slightly, with all the electrons free to relax, and the energy is mapped on E = −Σ J e·e over pairs of unit vectors, so a positive J favours parallel spins.", "The Curie–Weiss temperature is much rougher than an ordering temperature, and can have the wrong sign where couplings compete.", "A coupling's neighbours are the number of such pairs that an atom of its first site has, on average.", "With the same couplings, quantum spins S would have mean-field and Curie–Weiss temperatures (S + 1)/S times as large as these classical ones.", "An element's sites are numbered as they come in the structure.", "The values leave out spin–orbit coupling.", "The remaining notes are on the crystal's structure and ground state.", "The magnetic orders were compared without spin–orbit coupling, which is strong on Pt, and can change which is lowest.", "r²SCAN can choose the wrong magnetic order, or give one to a crystal that really has none."], "caution": "Some of these results are doubtful; see the notes after them.", "values": {"neel_temperature_K": null, "mean_field_temperature_K": 104, "curie_weiss_temperature_K": -106, "model_keeps_the_order": true, "magnon_bandwidth_meV": 32, "fastest_magnon_speed_km_per_s": 29, "mean_spins_with_what_they_induce_μB": {"Pt2": 1.7}, "chief_couplings": [{"pair": "Pt2–Pt2", "distance_Å": 4.66, "neighbours": 2, "spins": "opposed", "J_meV": -0.31}, {"pair": "Pt2–Pt2", "distance_Å": 6.05, "neighbours": 2, "spins": "opposed", "J_meV": -13.3}, {"pair": "Pt2–Pt2", "distance_Å": 6.33, "neighbours": 2, "spins": "opposed", "J_meV": 0.04}, {"pair": "Pt2–Pt2", "distance_Å": 6.33, "neighbours": 2, "spins": "parallel", "J_meV": -0.01}, {"pair": "Pt2–Pt2", "distance_Å": 7.63, "neighbours": 4, "spins": "parallel", "J_meV": -0.12}]}, "structure": {"cell": {"a": 6.048, "b": 4.659, "c": 11.768}, "sites": [["Rb", "2a", 0, 0, 0], ["K", "2b", 0.5, 0, 0.3967], ["Pt", "2a", 0, 0, 0.7], ["Pt", "2b", 0.5, 0, 0.6946], ["O", "4c", 0.2481, 0, 0.59], ["O", "4c", 0.2582, 0, 0.8041]], "relaxed_in": "r²SCAN", "starting_structure": "a calculated one from the Open Quantum Materials Database"}, "ground_state": {"method": "r²SCAN", "program": "dft", "energy_above_hull_meV_per_atom": 33, "magnetic_order": "antiferromagnetic"}, "notes_on_the_results": {"notes": ["In this calculation it is an insulator, with a gap of 0.47 eV. That is judged on a k-mesh, between whose points so narrow a gap may close. The moments on O1 (0.19 μB) and O2 (0.20 μB) count as induced, and not as spins. Induced moments are by Hirshfeld's partitioning.", "All of one atom's couplings add up to: Pt2 +26.8 meV. In such a sum each counts as positive where it favours this order. The model fades them out between 7 and 14 Å, and each sum is of the faded ones, though the chief couplings are given whole. In the model, parallel spins lie 27 meV per spin above this order, with the structure held.", "This order isn't quite stable in the model, but cooling it in UppASD finds nothing that is lower by a thousandth of its energy.", "In a classical Monte Carlo (UppASD) it orders at 8.4 K, against 104 K in mean field. Its couplings of over a twentieth of the strongest join the spins only into chains. The Monte Carlo's figure then rests on what little holds the order together, and on the shape of the sample that was simulated, so it isn't given as a value. Whether and where the real crystal orders would also depend on quantum fluctuations and on the anisotropy, which is left out.", "The magnons are from linear spin-wave theory without anisotropy. The long waves' speed in the slowest direction couldn't be settled.", "The response is on a k-mesh of 96 points, with a smearing of 0.05 eV.", "The remaining notes are on the crystal's structure and ground state.", "A non-collinear magnetic order, of which none was calculated, is likely to be lower.", "Without a U, the gap in r²SCAN of a compound with moments on an open d shell can be several times too narrow."]}, "run_times": {"this_property": ["r²SCAN single point (16 atoms, 45 k-points, spin-polarised, light settings): 17 s on 16 vCPUs (Intel Xeon).", "r²SCAN single point with exchange couplings (16 atoms, 96 k-points, spin-polarised): 48 min on 16 vCPUs (Intel Xeon).", "UppASD, classical Heisenberg Monte Carlo temperature scan with the model's ground state and spin waves (2 spins and 68 couplings per cell, supercells of some thousands of spins): 2.6 min on 2 vCPUs (AMD EPYC).", "Together these used 13 vCPU-hours."]}}